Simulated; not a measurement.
{"formula": "BaCaAu4In2", "space_group": "R-3m", "property": "Bader charges", "method": {"name": "r²SCAN, with Bader's analysis of the density", "program": "our DFT code", "known_error": "In our tests on over 100 crystals, our DFT code's and VASP's mean charges of an element differed by 0.01 e in the median, and by about 0.3 e at most, in perchlorates, where our DFT code's match a calculation with all the electrons."}, "notes": ["A Bader charge is not an oxidation state: in a salt it's usually smaller, and in an alloy it also counts how the atoms share the space.", "Our own script averages the atoms' charges, and gives any maximum of the density on a bond between two like atoms of a non-metal or metalloid to those atoms.", "Electrons between the atoms, as in an electride, count as an atom's unless the density has a maximum there.", "The values leave out spin–orbit coupling."], "structure": {"cell": {"a": 4.777, "c": 30.369}, "sites": [["Ba", "3a", 0, 0, 0], ["Ca", "3b", 0, 0, 0.5], ["Au", "6c", 0, 0, 0.1155], ["Au", "6c", 0, 0, 0.4011], ["In", "6c", 0, 0, 0.2394]], "relaxed_in": "r²SCAN", "starting_structure": "a calculated one from the Alexandria database"}, "values": {"mean_charges_e": {"Ba": 1.35, "Ca": 1.44, "Au": -0.94, "In": 0.49}, "mean_basin_volumes_Å3": {"Ba": 27.8, "Ca": 13.5, "Au": 28.8, "In": 21.9}}, "ground_state": {"method": "r²SCAN", "program": "our DFT code", "energy_above_hull_meV_per_atom": 75, "magnetic_order": "none"}, "run_times": {"this_property": ["Our DFT code, r²SCAN single point with Bader charges (8 atoms, 512 k-points): 27 s on 4 vCPUs (AMD EPYC)."]}}